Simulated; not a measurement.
{"formula": "MnV4Se8", "space_group": "F-43m", "property": "lattice thermal conductivity", "of": {"temperature_K": 600}, "method": {"name": "the phonons' Boltzmann equation with three-phonon, four-phonon and isotope scattering but none by spins, and wave-like tunnelling between branches, on forces from r²SCAN", "program": "The DFT code, phono3py 4.13 and FourPhonon 1.3, with our own scripts for the force constants", "known_error": "In our test of r²SCAN near 300 K on 44 crystals that are bonded in three dimensions, it lay typically 13% above single crystals' measured values and 50% above polycrystals', and one in ten was off by a factor of 2. None of those was a metal or a magnet, or held hydrogen."}, "notes": ["The crystal is taken as perfectly ordered, and any mixing of its elements on one kind of site, as in a solid solution, would usually lower the conductivity, and greatly if their masses differ widely.", "The conductivity is a mean over directions, for the perfect lattice as it is at 0 K, whether or not that survives to this temperature.", "The force constants were fitted to the forces in 60 randomly displaced supercells, with Born charges found by perturbation theory with PBEsol+U, on the crystal as relaxed in that, with a U of 3.9 eV on Mn and 2.4 eV on V.", "The forces are those of the ferromagnetic state that was calculated, at 0 K. Heat that the spins carry is left out, and so is their scattering of phonons. That scattering would lower the lattice's part, above all where the spins are disordered. In our test at 300 K, MnF₂, MnO and MnTe, and NiO and Fe₂O₃ with a U, came out at 0.7 to 1.4 times their measured conductivities, but Cr₂O₃ at 3.4 times.", "The strongest bonds set the cubic forces' share, which says little of a loosely held atom.", "The carriers' medians are weighted by the heat that each mode carries, and that of the free path needn't be the product of the other two. These medians follow whichever modes still carry the heat, so more scattering can raise them.", "Branches are counted from the lowest at each wavevector.", "The phonons' mesh has 729 wavevectors, and a listed mode's share of the heat is that of all its equivalent wavevectors together. The modes nearest Γ also stand for the longer waves that the mesh misses, so their shares, and those of the lowest frequencies, depend on the mesh.", "Tunnelling between branches is in the conductivity, and is left out of the shares of the heat and of the medians.", "An element's sites are numbered in the order in which the structure lists them.", "The heat capacity and the diffusivity too are the vibrations' alone.", "Wavevectors q are in the reciprocal axes of the conventional cell.", "The remaining notes are on the crystal's structure and ground state.", "r²SCAN can choose the wrong magnetic order, or give one to a crystal that really has none."], "caution": "The crystal's structure or ground state is in some doubt; see the notes after the results.", "structure": {"cell": {"a": 10.332}, "sites": [["Mn", "4a", 0, 0, 0], ["V", "16e", 0.3902, 0.3902, 0.3902], ["Se", "16e", 0.137, 0.137, 0.137], ["Se", "16e", 0.6271, 0.6271, 0.6271]], "relaxed_in": "r²SCAN", "starting_structure": "a calculated one from the Alexandria database"}, "values": {"conductivity_W_per_m_K": 3.4, "isotopically_pure_conductivity_W_per_m_K": 3.4, "conductivity_in_100_nm_grains_W_per_m_K": 2.1, "frequency_below_which_heat_is_carried_in_100_nm_grains_cm-1": {"50%": 48, "90%": 88}, "percent_of_heat_by_the_lowest_three_branches_in_100_nm_grains": 89, "lattice_thermal_diffusivity_mm2_per_s": 1.8, "isochoric_heat_capacity_MJ_per_m3_K": 1.92, "heat_carriers": {"median_free_path_nm": 66, "median_speed_km_per_s": 2.3, "median_lifetime_ps": 23, "percent_of_heat_capacity_that_carries_half_the_heat": 0.69}, "frequency_below_which_heat_is_carried_cm-1": {"50%": 40, "90%": 70}, "percent_of_heat_by_frequency_cm-1": {"0 to 20": 12, "20 to 30": 26, "30 to 40": 11, "40 to 50": 16, "50 to 60": 18, "60 to 70": 7, "70 to 80": 3, "80 to 90": 1, "90 to 100": 1, "over 100": 5}, "percent_of_heat_by_branch": {"1": 29, "2": 35, "3": 30, "4": 0, "5": 1, "6": 1, "7 to 39": 4}, "modes_that_carry_the_most_heat": [{"branch": 3, "at": "q = (1/9, 1/9, 1/9)", "equivalent_wavevectors": 8, "frequency_cm-1": 28, "speed_km_per_s": 4.5, "lifetime_ps": 47, "percent_of_heat": 8.5}, {"branch": 3, "at": "q = (1/3, 1/9, 1/9)", "equivalent_wavevectors": 24, "frequency_cm-1": 50, "speed_km_per_s": 3.9, "lifetime_ps": 18, "percent_of_heat": 5.4}, {"branch": 3, "at": "q = (2/9, 0, 0)", "equivalent_wavevectors": 6, "frequency_cm-1": 30, "speed_km_per_s": 4.0, "lifetime_ps": 44, "percent_of_heat": 4.6}, {"branch": 3, "at": "q = (2/9, 2/9, 0)", "equivalent_wavevectors": 12, "frequency_cm-1": 44, "speed_km_per_s": 4.0, "lifetime_ps": 23, "percent_of_heat": 3.8}, {"branch": 2, "at": "q = (1/3, 1/9, 1/9)", "equivalent_wavevectors": 24, "frequency_cm-1": 29, "speed_km_per_s": 2.3, "lifetime_ps": 36, "percent_of_heat": 3.8}, {"branch": 1, "at": "q = (1/9, 1/9, 1/9)", "equivalent_wavevectors": 8, "frequency_cm-1": 14, "speed_km_per_s": 2.2, "lifetime_ps": 81, "percent_of_heat": 3.7}, {"branch": 2, "at": "q = (1/9, 1/9, 1/9)", "equivalent_wavevectors": 8, "frequency_cm-1": 14, "speed_km_per_s": 2.2, "lifetime_ps": 81, "percent_of_heat": 3.7}, {"branch": 1, "at": "q = (1/3, 1/9, 1/9)", "equivalent_wavevectors": 24, "frequency_cm-1": 28, "speed_km_per_s": 2.5, "lifetime_ps": 28, "percent_of_heat": 3.3}], "heat_capacity_weighted_anharmonic_linewidth_percent_of_frequency": 2.4, "cubic_forces_at_classical_thermal_displacements_percent_of_harmonic": 24, "four_phonon_percent_of_heat_carrying_phonons_scattering": 7, "tunnelling_percent_of_conductivity": 4}, "ground_state": {"method": "r²SCAN", "program": "dft", "energy_above_hull_meV_per_atom": 0, "magnetic_order": "ferromagnetic"}, "notes_on_the_results": {"notes": ["The conductivity would be 7% higher without four-phonon scattering, and unchanged in the relaxation-time approximation.", "Our own correction for the longest sound waves, which phono3py's mesh samples poorly, gives 13% of the conductivity.", "The grains' walls are taken to scatter every phonon. The conductivity in grains includes 0.14 W/(m K) of tunnelling, which was calculated again with the walls' scattering added to the modes' widths.", "Tunnelling isn't calculated again for the mean values without four-phonon scattering and with one isotope of each element, but is held at 0.15 W/(m K).", "By the fitted force constants, the lowest optical mode at Γ is 87 cm⁻¹, with 77% of its kinetic energy on Se (63% on Se2 and 14% on Se1) and 23% on V; and the lowest mode of the waves that double the cell, at L, is 49 cm⁻¹, moving the atoms mostly across the wavevector, with 73% of its kinetic energy on Se (38% on Se2 and 35% on Se1) and 23% on V. A mode can be low because its atoms are heavy, so these shares needn't show which atom is held most loosely.", "A separate calculation of its harmonic spectrum, by frozen waves, found no imaginary mode at its own wavevectors.", "The remaining notes are on the crystal's structure and ground state.", "Without a U, the gap in r²SCAN of a compound with moments on an open d shell can be several times too narrow."]}, "run_times": {"this_property": ["Drawing of randomly displaced supercells: 1 s on 4 vCPUs (AMD EPYC).", "r²SCAN single point, 64 runs (spin-polarised): from 48 s (39 atoms, 32 k-points) to 4.1 min (65 atoms, 50 k-points) on 16 vCPUs (AMD EPYC), summing to 1.8 h.", "PBEsol+U single point, 14 runs (13 atoms, spin-polarised): from 9 s (3×3×3 k-mesh, light settings) to 44 s (4×4×4 k-mesh) on 4 vCPUs (AMD EPYC), summing to 5.5 min.", "PBEsol+U search for the lowest filling of the orbitals, 2 runs (13 atoms, 2×2×2 k-mesh, spin-polarised, light settings): 6 s to 2.5 min each on 4 vCPUs (AMD EPYC).", "PBEsol+U relaxation (13 atoms, 4×4×4 k-mesh, spin-polarised, 6 steps): 25 s on 4 vCPUs (AMD EPYC).", "PBEsol+U single point with band energies, 2 runs (13 atoms, 5×5×5 k-mesh, spin-polarised): 32 s (bands at 19 k-points) and 39 s (bands at 33 k-points) on 4 vCPUs (AMD EPYC).", "PBEsol+U DFPT permittivity and Born charges with their ground state (13 atoms, 5×5×5 k-mesh, further k-points of its own for the field's response, spin-polarised): 67 s on 16 vCPUs (AMD EPYC).", "phono3py and FourPhonon, phonon Boltzmann transport with three-phonon scattering and randomly sampled four-phonon processes, after a fit of force constants to given forces (13 atoms, 729 three-phonon q-points): 2.3 min on 16 vCPUs (AMD EPYC).", "Together these used 31 vCPU-hours."]}}